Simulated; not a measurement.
{"formula": "ZnGeAs2", "space_group": "I-42d", "property": "relaxed structure and ground state", "method": {"name": "MS2", "program": "VASP 6.6.1", "in_general": "The crystal is relaxed with density functional theory in VASP, a plane-wave PAW code, using MS2, a meta-GGA functional, with spin. DFT starts from a learned potential's guess (PET-MAD or PET-OMat) where that lies near the starting structure, and from the starting structure too where the guess goes far. A few collinear magnetic orders are tried wherever a moment survives, and the relaxation keeps the starting symmetry unless such an order lowers it. All this is at 0 K, for perfectly ordered crystals, without zero-point energy, spin–orbit coupling, a Hubbard U or long-range dispersion forces. VASP gives the energies, forces and stresses, and our own optimiser moves the atoms and the cell, with the stress corrected for the finite cutoff. In our tests, runs on one structure settled in states up to 0.17 eV per atom apart, and volumes were up to 8% too small."}, "structure": {"cell": {"a": 5.637, "c": 11.127}, "sites": [["Zn", "4a", 0, 0, 0], ["Ge", "4b", 0, 0, 0.5], ["As", "8d", 0.2515, 0.25, 0.125]], "relaxed_in": "MS2", "starting_structure": "a measured one from the Crystallography Open Database", "before_relaxation": {"space_group": "I-42d", "cell": {"a": 5.67, "c": 11.15}, "sites": [["Zn", "4a", 0, 0, 0], ["Ge", "4b", 0, 0, 0.5], ["As", "8d", 0.264, 0.25, 0.125]]}}, "values": {"volume_Å3_per_atom": 22.1, "density_g_per_cm3": 5.41, "formation_energy_eV_per_atom": -0.159, "band_gap_eV": 0.72, "least_direct_gap_eV": 0.72, "magnetic_order": "none"}, "measured": ["Measured at an unlisted temperature: a = 5.670 Å and c = 11.150 Å (Pfister, Acta Crystallographica 11, 221, 1958; COD 2310650). The relaxed volume is 1.4% smaller. In the measured cell, the relaxed fractional coordinates put every atom within 0.08 Å of its measured place."], "notes_on_the_results": {"notes": ["Relaxed ZnGeAs₂: space group I-42d, 8 atoms in the primitive cell, 22.10 Å³ per atom, 5.41 g/cm³", "Neighbours: Zn has 4 As at 2.44 Å [ZnAs₄ tetrahedron]. Ge has 4 As at 2.43 Å [GeAs₄ tetrahedron]. As has 2 Ge at 2.43 Å and 2 Zn at 2.44 Å. The shortest Zn–Zn distance is 3.96 Å, Zn–Ge 3.96 Å and Ge–Ge 3.96 Å.", "Formation energy: −0.159 eV per atom, from hcp Zn (space group P6_3/mmc), Ge (space group Fd-3m) and grey As (space group R-3m).", "Magnetism: no moments survive from a start with parallel spins.", "Band gap (MS2): 0.72 eV, direct, at Γ."]}, "run_times": {"this_calculation": ["VASP, MS2 single point, 3 runs (8 atoms): from 3.2 min (32 k-points, spin-polarised, light settings) to 5.3 min (128 k-points) on 4 vCPUs (AMD EPYC), summing to 13 min.", "The learned potential PET-OMat, finite-difference Hessian to precondition DFT's relaxation (8 atoms): 9 s on 4 vCPUs (AMD EPYC).", "VASP, MS2 relaxation (8 atoms, 75 k-points, 3 steps): 3.9 min on 16 vCPUs (Intel Xeon).", "VASP, MS2 single point with band energies (8 atoms, 147 k-points, bands at 93 k-points): 5.1 min on 16 vCPUs (Intel Xeon).", "Together these used 3.3 vCPU-hours."]}}